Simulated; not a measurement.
{"formula": "Li2HfTiIr2Sn2", "space_group": "P-4m2", "property": "relaxed structure and formation energy", "method": {"name": "r²SCAN", "program": "dft", "known_error": "On alloys and other crystals with few anions or none in our tests, it missed measured formation enthalpies by 0.05 eV per atom and volumes by 1.5% on average. Its competing phases and elements may have used any of our builds. Put on one zero, their energies agreed within 0.13 meV per atom in nine of ten, but about one magnetic run in fifty ended in another state."}, "notes": ["A learned potential took the relaxation's first steps, and DFT finished it. No distortion of lower symmetry was looked for, except any that an order of spins or orbitals brings, so the crystal may be unstable against one.", "The values with spin–orbit coupling rest on a further run, with no atom moved. All the others leave it out.", "The hull is built from a list of measured and predicted phases of these elements, in the same method. Most of those were relaxed by a learned potential and then loosely by DFT, which in a few left the potential's cell as it was.", "In our tests the cohesive energies of 22 transition metals missed by 0.4 eV per atom on average, and a compound carries its elements' errors in proportion.", "A label such as Sn1 counts that element's sites, in the structure's order.", "Our list of phases has no other structure of this formula, so none was compared.", "In an intermetallic compound, boride, carbide or silicide of a transition metal, the gap in r²SCAN can be too wide as well as too narrow."], "structure": {"cell": {"a": 4.491, "c": 6.358}, "sites": [["Li", "2g", 0, 0.5, 0.2632], ["Hf", "1a", 0, 0, 0], ["Ti", "1c", 0.5, 0.5, 0.5], ["Ir", "2g", 0, 0.5, 0.7445], ["Sn", "1b", 0.5, 0.5, 0], ["Sn", "1d", 0, 0, 0.5]], "relaxed_in": "r²SCAN", "before_relaxation": {"source": "a calculated one from the Open Quantum Materials Database", "space_group": "P-4m2", "cell": {"a": 4.504, "c": 6.38}, "sites": [["Li", "2g", 0, 0.5, 0.2642], ["Hf", "1a", 0, 0, 0], ["Ti", "1c", 0.5, 0.5, 0.5], ["Ir", "2g", 0, 0.5, 0.7439], ["Sn", "1b", 0.5, 0.5, 0], ["Sn", "1d", 0, 0, 0.5]]}}, "values": {"formation_energy_eV_per_atom": -0.78, "energy_above_hull_meV_per_atom": 4, "cohesive_energy_eV_per_atom": 5.15, "band_gap_eV": 1.21, "gap_is_direct": false, "least_direct_gap_eV": 1.67, "density_g_per_cm3": 11.16, "volume_Å3_per_atom": 16.03, "magnetic_order": "none", "formation_energy_with_spin_orbit_eV_per_atom": -0.776, "band_gap_with_spin_orbit_eV": 1.19, "least_direct_gap_with_spin_orbit_eV": 1.59, "dimensions_of_bonding": 3, "is_polar": false, "nearest_neighbours_Å": {"Li–Sn": 2.7, "Li–Ti": 2.7, "Ir–Sn": 2.73, "Ti–Ir": 2.73, "Hf–Ir": 2.77}, "neighbours": {"Li": "2 Ti at 2.70 Å, 4 Sn (2 at 2.70 and 2 at 2.80 Å), 2 Hf at 2.80 Å and 5 Ir (1 at 3.06 and 4 at 3.18 Å)", "Hf": "4 Ir at 2.77 Å, 4 Li at 2.80 Å and 6 Sn at 3.18 Å", "Ti": "4 Li at 2.70 Å, 4 Ir at 2.73 Å and 6 Sn at 3.18 Å", "Ir": "2 Ti at 2.73 Å, 4 Sn (2 at 2.73 and 2 at 2.77 Å), 2 Hf at 2.77 Å and 5 Li (1 at 3.06 and 4 at 3.18 Å)", "Sn1": "4 Ir at 2.77 Å, 4 Li at 2.80 Å, 4 Hf at 3.18 Å and 2 Ti at 3.18 Å", "Sn2": "4 Li at 2.70 Å, 4 Ir at 2.73 Å, 4 Ti at 3.18 Å and 2 Hf at 3.18 Å"}, "lowest_mixture_of_other_formulas": [{"formula": "LiHfIrSn", "space_group": "F-43m", "share_of_atoms": 0.5, "formation_energy_eV_per_atom": -0.812, "structure_is_from": "our own calculations"}, {"formula": "LiTiIrSn", "space_group": "F-43m", "share_of_atoms": 0.5, "formation_energy_eV_per_atom": -0.755, "structure_is_from": "our own calculations"}], "energy_above_that_mixture_meV_per_atom": 4}, "notes_on_the_results": {"notes": ["The formation energy is relative to bcc Li, hcp Hf, ω-Ti (lower in r²SCAN than its usual form), fcc Ir and grey Sn.", "No moments survive from a start with parallel spins.", "The band gap is indirect, from R to M. The least direct gap lies at a point near k = (0.36, 0, 0). Here k is in the reciprocal axes of the conventional cell."]}, "run_times": {"relaxation_and_ground_state": ["The learned potential PET-MAD, first guess at the structure, which DFT may not use (8 atoms): 18 s on 4 vCPUs (AMD EPYC).", "r²SCAN single point, 3 runs (8 atoms): from 10 s (75 k-points) to 21 s (294 k-points) on 4 vCPUs (Intel Xeon), summing to 49 s.", "r²SCAN relaxation (8 atoms, 64 k-points, 4 steps): 11 s on 4 vCPUs (Intel Xeon).", "r²SCAN single point with band energies, 3 runs (8 atoms, 64 k-points): from 13 s (bands at 14 k-points) to 34 s (bands at 68 k-points) on 4 vCPUs (Intel Xeon), summing to 63 s.", "r²SCAN+SOC single point with band energies (8 atoms, 75 k-points, bands at 12 k-points): 25 s on 4 vCPUs (Intel Xeon).", "Together these used 11 vCPU-minutes."]}}